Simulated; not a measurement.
{"formula": "Rh2Ir3", "space_group": "I4/mmm", "property": "Bader charges", "method": {"name": "r²SCAN, with Bader's analysis of the density", "program": "our DFT code", "known_error": "In our tests on over 100 crystals, our DFT code's and VASP's mean charges of an element differed by 0.01 e in the median, and by about 0.3 e at most, in perchlorates, where our DFT code's match a calculation with all the electrons."}, "notes": ["Sites are numbered by element in the order of the structure's list, and are given only where an element's atoms differ by 0.05 e or more.", "A Bader charge is not an oxidation state: in a salt it's usually smaller, and in an alloy it also counts how the atoms share the space.", "Our own script averages the atoms' charges, and gives any maximum of the density on a bond between two like atoms of a non-metal or metalloid to those atoms.", "Electrons between the atoms, as in an electride, count as an atom's unless the density has a maximum there.", "The values leave out spin–orbit coupling."], "values": {"mean_charges_e": {"Rh": 0.1, "Ir": -0.07}, "charges_of_unlike_sites_e": {"Ir1": -0.11, "Ir2": -0.05}, "mean_basin_volumes_Å3": {"Rh": 13.1, "Ir": 14.6}}, "structure": {"cell": {"a": 2.704, "c": 19.151}, "sites": [["Rh", "4e", 0, 0, 0.4005], ["Ir", "2a", 0, 0, 0], ["Ir", "4e", 0, 0, 0.2007]], "relaxed_in": "r²SCAN", "starting_structure": "a calculated one from the Alexandria database"}, "ground_state": {"method": "r²SCAN", "program": "our DFT code", "energy_above_hull_meV_per_atom": 11, "magnetic_order": "none"}, "run_times": {"this_property": ["Our DFT code, r²SCAN single point with Bader charges (5 atoms, 1,323 k-points): 14 s on 4 vCPUs (AMD EPYC)."]}}